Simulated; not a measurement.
{"formula": "Tl2CeSb2S6", "space_group": "C2/m", "property": "orbital make-up of the electronic states", "method": {"name": "r²SCAN+rVV10, with Löwdin's projections of the states", "program": "our DFT code", "known_error": "In our tests on 61 crystals, our DFT code and VASP agreed within 0.05 eV on a centre and 1 point on a share nine times in ten, but another choice of orbitals often changes a share by 10 to 60% of itself, and typically moves a centre by 0.1 eV, or by 0.3 for an early metal's d and 0.7 for a metal's p."}, "notes": ["Our DFT code projects the states on free atoms' orbitals, made orthogonal by Löwdin's method, and our own script averages over energy, so counts and shares are approximate.", "A shell's centre is the mean energy of the middle 80% of its filled states, over all its element's atoms, and its marks are the means around their 10% and 90% points. Its count includes its share of the bonds, so a formally empty shell has one too.", "Energies are from the valence-band top, and states are counted down to −12 eV, or −17 for Tl 6s, Tl 6p, Ce 5d, Sb 5s, Sb 5p and S 3p. A shell may have gaps between its marks, so its centre is a mean and needn't be a level. Weight in a distant band can pull a mark far out, and the centre too.", "The shares of the highest filled and the lowest empty state are means over any states that are degenerate with them. Those within 0.3 eV can differ, since a flatter band nearby can outweigh that state.", "The rest of the states lies in shells that aren't named, such as most elements' outer s, or in no orbital, as between the atoms. Most metals' empty p shells aren't projected on, so their neighbours' counts and shares take in part of that weight.", "The d shell of Ce is wide enough to take in part of the neighbours' states, so its weight in the filled states can be too high.", "These states are calculated without spin–orbit coupling, which would split Ce 4f, Sb 5p and Tl 6p.", "The remaining notes are on the crystal's structure and ground state.", "r²SCAN leaves the 4f electron of trivalent Ce at the Fermi level, which can make an insulator a metal. A partly filled 4f shell has several states in r²SCAN, and a calculation can end in one that is up to 0.1 eV per atom above the lowest.", "Without spin–orbit coupling, a narrow gap in r²SCAN+rVV10 of a compound of Sb, Te, Hg or Tl can be too wide as well as too narrow."], "caution": "The crystal's structure or ground state is in some doubt; see the notes after the results.", "values": {"filled_shells": {"Tl 6s": {"electrons_per_atom": 1.9, "centre_eV": -4.32, "lower_mark_eV": -5.7, "upper_mark_eV": -0.9}, "Tl 6p": {"electrons_per_atom": 0.9, "centre_eV": null, "lower_mark_eV": null, "upper_mark_eV": -1.2}, "Ce 5d": {"electrons_per_atom": 2.1, "centre_eV": null, "lower_mark_eV": null, "upper_mark_eV": -0.5}, "Ce 4f": {"electrons_per_atom": 1.0, "centre_eV": -1.11, "lower_mark_eV": -2.4, "upper_mark_eV": -0.2}, "Sb 5s": {"electrons_per_atom": 1.9, "centre_eV": -7.76, "lower_mark_eV": -12.9, "upper_mark_eV": -0.4}, "Sb 5p": {"electrons_per_atom": 2.2, "centre_eV": null, "lower_mark_eV": null, "upper_mark_eV": -2.7}, "S 3p": {"electrons_per_atom": 4.6, "centre_eV": -2.43, "lower_mark_eV": -5.0, "upper_mark_eV": -0.8}}, "shares_within_0.3_eV_of_the_valence_band_top_percent": {"S 3p": 56, "Sb 5s": 18, "Ce 4f": 10, "Ce 5d": 6, "Tl 6s": 4, "Tl 6p": 3, "Sb 5p": 1, "the rest": 2}, "shares_within_0.3_eV_of_the_conduction_band_bottom_percent": {"Ce 4f": 96, "S 3p": 2, "Sb 5p": 1, "Tl 6p": 1, "the rest": 1}, "shares_of_the_highest_filled_state_percent": {"S 3p": 51, "Sb 5s": 18, "Ce 5d": 12, "Tl 6s": 11, "Ce 4f": 6, "Tl 6p": 1, "the rest": 2}, "shares_of_the_lowest_empty_state_percent": {"Ce 4f": 99}}, "structure": {"cell": {"a": 6.916, "b": 12.09, "c": 7.708, "beta": 107.96}, "sites": [["Tl", "4g", 0, 0.1671, 0], ["Ce", "2c", 0, 0, 0.5], ["Sb", "4h", 0, 0.3322, 0.5], ["S", "4i", 0.2622, 0, 0.2975], ["S", "8j", 0.2324, 0.167, 0.6994]], "relaxed_in": "r²SCAN+rVV10", "starting_structure": "a calculated one from the Alexandria database"}, "ground_state": {"method": "r²SCAN+rVV10", "program": "our DFT code", "energy_above_hull_meV_per_atom": 68, "magnetic_order": "none"}, "notes_on_the_results": {"notes": ["Part of Tl 6p lies far down, among the s bands, which pull its lower mark down to −12.7 eV, and can pull its centre too, which comes out at −4.55 eV, so neither is given as a value.", "Part of Ce 5d lies far down, among the s bands, which pull its lower mark down to −12.6 eV, and can pull its centre too, which comes out at −3.96 eV, so neither is given as a value.", "Part of Sb 5p lies far down, among the s bands, which pull its lower mark down to −12.1 eV, and can pull its centre too, which comes out at −4.68 eV, so neither is given as a value.", "The remaining notes are on the crystal's structure and ground state.", "Its Ce comes out tetravalent, with no moment, which is doubtful in a compound without N, O, F or Cl: in our tests Ce was trivalent in all 30 such compounds that had a gap and a measured structure, though most of their formulas ask for that. So the real crystal, if it exists, may have moments on Ce, and then a narrower gap or none, whatever the method's usual error."]}, "run_times": {"this_property": ["Our DFT code, r²SCAN+rVV10 single point with density of states (11 atoms, 100 k-points, 800-point k-mesh for the density of states): 46 s on 16 vCPUs (Intel Xeon)."]}}